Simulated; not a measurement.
{"formula": "Sr2Ag2Zn15", "space_group": "R-3m", "property": "electric field gradients and quadrupole couplings", "method": {"name": "r²SCAN", "program": "dft", "known_error": "In our tests on 74 crystals, 83 quadrupole couplings of various elements lay typically 10% from the measured ones, and within 25% four times in five, though small ones can be far off."}, "notes": ["The gradients are for atoms at rest. Vzz is the tensor's principal value of largest size. A coupling is the size of eQVzz/h, for the isotope's tabulated quadrupole moment Q (Stone, IAEA, INDC(NDS)-0833, 2021). A site's number counts its element's sites in the structure's order."], "caution": "Some of these results are doubtful; see the notes after them.", "values": {"sites": {"Sr": {"Vzz_1e21_V_per_m2": 0.0}, "Ag": {"Vzz_1e21_V_per_m2": 5.91, "asymmetry": 0.0}, "Zn1": {"Vzz_1e21_V_per_m2": 1.52, "asymmetry": 0.86, "Vzz_axis": "at right angles to c", "isotope": "67Zn", "quadrupole_coupling_size_MHz": 4.48, "highest_NQR_line_MHz": 1.21}, "Zn2": {"Vzz_1e21_V_per_m2": 2.93, "asymmetry": 0.61, "Vzz_axis": "at right angles to c", "isotope": "67Zn", "quadrupole_coupling_size_MHz": 8.63, "highest_NQR_line_MHz": 2.44}, "Zn3": {"Vzz_1e21_V_per_m2": -0.91, "asymmetry": 0.75, "Vzz_axis": "at right angles to c", "isotope": "67Zn", "quadrupole_coupling_size_MHz": 2.67, "highest_NQR_line_MHz": 0.737}}}, "structure": {"cell": {"a": 9.18, "c": 13.165}, "sites": [["Sr", "6c", 0, 0, 0.3434], ["Ag", "6c", 0, 0, 0.1061], ["Zn", "9d", 0.5, 0, 0.5], ["Zn", "18f", 0.2905, 0, 0], ["Zn", "18h", 0.1648, 0.8352, 0.4901]], "relaxed_in": "r²SCAN", "starting_structure": "a calculated one from the Alexandria database"}, "ground_state": {"method": "r²SCAN", "program": "dft", "energy_above_hull_meV_per_atom": 35, "magnetic_order": "none"}, "notes_on_the_results": {"notes": ["At Zn3, a coarser mesh of k-points changes the gradient by 10%.", "At Sr, Vzz is under 0.005 in size, and is counted as zero.", "At Ag, a coarser mesh of k-points may change the gradient by up to a quarter, or by 0.04 × 10²¹ V/m² where it is small.", "Where the asymmetry is near 1, Vzz's sign and axis say little."]}, "run_times": {"this_property": ["r²SCAN single point with electric field gradients, 2 runs (19 atoms): 14 s (7×7×7 k-mesh) and 29 s (720 k-points) on 16 vCPUs (Intel Xeon)."]}}